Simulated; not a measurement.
{"molecule": "Ta(O)Me3", "what": "How trimethyloxotantalum ionises, takes up an electron and breaks into ions, in the gas", "formula": "C3H9OTa", "ligands": {"Me": "methyl"}, "about": "Each species is calculated as one molecule in vacuum, in its lowest form found. Molecules are chosen to fill series, and some have never been made.", "series": ["The ions of M(O)Me3, in the gas", "The ions of Ta(O)X3, in the gas", "The ions of Ta(O)Meₙ, in the gas", "Ions by the loss of O from M(O)Me3, in the gas", "Ions by the loss of O from Ta(O)X3, in the gas", "Ions by the loss of O from Ta(O)Meₙ, in the gas", "Ions by the loss of Me from M(O)Me3, in the gas", "Ions by the loss of X from Ta(O)X3, in the gas", "Ions by the loss of Me from Ta(O)Meₙ, in the gas"], "method": {"program": "PySCF 2.15.1, with density fitting. Our own code converges most of its orbitals, by direct minimisation, moves the atoms, and does some of its sums in a faster order.", "structures": "Relaxed in ωB97X-D3(BJ) and def2-TZVP (def2-SVP on C and H past 12 atoms), with core potentials beyond Kr, and with diffuse s and p functions for an anion. Differences of its forces gave the harmonic vibrations. Hirshfeld's charges and spins rest on spherical, spin-restricted Hartree–Fock atoms in their ground configurations, with fractional fillings.", "search": "A neutral's shapes, conformers and spins were searched with the learned potential OrbMol-v2, and then with DFT. Each ion was relaxed in its likely spins, first in def2-SVP, from the neutral's structure, from forms that the potential proposed and, with up to 8 atoms, from stretched and bent ones. It's the lowest form that any start reached, even if its bonds changed. Other isomers weren't searched for, and may lie lower.", "energies": "Differences of single points on those structures, with all electrons and scalar relativity (X2C), in x2c-TZVPPall with diffuse s, p and d functions (on H, x2c-TZVPall with a diffuse s). Each electronic state is the lowest found in ωB97X-D3(BJ), and the other methods start from it. Open shells are unrestricted, and so is a singlet where that was found to lower it. The main method is ωB97M-V, whose VV10 term is added after convergence, and B2GP-PLYP is a double hybrid. Each species has the spin that is lowest in ωB97M-V, unless all three other functionals put another lower. PBE0, and r²SCAN more so, tend to spread a hole or an extra electron too widely, which makes such ions too stable. An anion counts only if it holds its electron, in ωB97M-V and at its own structure, since the energy of one that doesn't depends on the basis.", "CCSD(T)": "On BHandHLYP's determinant of the same state, in x2c-QZVPPall with diffuse s to f functions (on H, x2c-TZVPPall with diffuse s and p). The empty orbitals are cut to the natural ones with fillings over about 10⁻⁴, and MP2 adds the rest. The valence is correlated, with the outer core of groups 1 to 12 and the filled d shell of groups 13 and 14. It isn't extrapolated to a complete basis.", "shared_terms": "Every method's value includes the same spin–orbit shift, from two-component X2C with Boettger's screening, in a split-valence basis, with 30% exact and 70% non-collinear Slater exchange, whose spin part is scaled where a transition metal's spin would otherwise change. In tests that scaling itself lowered a state by up to 0.14 eV (2% of an ionisation energy), and which states had it isn't recorded. The shift can also miss much of a degenerate level's lowering, which matters most in small radicals of heavy metals. Adiabatic values and thresholds are for 0 K, with the same unscaled zero-point energies. Vertical ones have none. An affinity is positive where the anion lies below the neutral.", "neutrals_whose_search_was_refined_in_PBE0-D3(BJ)_in_dft": ["Ta(O)Me3", "TaMe3", "Ta(O)Me2", "CH3"]}, "checks_against_measurements": ["On 24 measured vertical ionisation energies of transition metals' compounds (d⁰ and d¹⁰ halides and oxides, metallocenes and two carbonyls), ωB97M-V is off by a mean of 0.22 eV (2.3%), which passes the limit of 5% that was set beforehand, as do its trends. It had no case like this one, so this counts as unchecked.", "On 23 measured adiabatic ionisation energies of transition metals' compounds (small oxides, carbonyls, Cp compounds and three monofluorides), ωB97M-V is off by a mean of 0.22 eV (2.9%), which passes the limit of 5% that was set beforehand, as do its trends. It had no case like this one, so this counts as unchecked.", "On 36 measured adiabatic electron affinities of transition metals' compounds (mostly oxides and carbonyls, with only two halides), ωB97M-V is off by a mean of 0.20 eV (9.8%), which passes the limit of 12% that was set beforehand, as do its trends. It had no case like this one, so this counts as unchecked.", "On 14 measured vertical detachment energies (two thirds of them of metal halides' closed-shell anions), ωB97M-V is off by a mean of 0.13 eV (2.7%), but that is too few to judge. It gave no value for 1 more. Its mean signed error is -2.0%, and its largest is 0.22 eV. Its differences between related molecules are 17% off, and 5 of the 5 that are clearly not zero have the right sign. The other methods' mean errors are PBE0-D3(BJ) 11.1% on 14, r²SCAN-D4 15.0% on 14, B2GP-PLYP-D3(BJ) 5.4% on 14, CCSD(T) 1.2% on 14.", "On 16 measured thresholds of dissociative ionisation (of halomethanes, three hydrides and three carbonyls), ωB97M-V is off by a mean of 0.25 eV (2.1%), which passes the limit of 3% that was set beforehand, as do its trends. It had no case like this one, so this counts as unchecked.", "Vertical affinities and the other thresholds have no check of their own."], "check_of_the_search": "120 of these molecules, of up to 25 atoms, were drawn at random and calculated again from other starts, with twice the search. Of 63 main-group ones, 59 kept their ionisation energies and adiabatic affinity within 0.05 eV (about 0.5% of an ionisation energy), and in 1 a value changed by over 0.2 eV or only one search found the ion. Of 57 with a transition metal, 54 kept their ionisation energies and adiabatic affinity within 0.05 eV (about 0.5% of an ionisation energy), and in none a value changed by over 0.2 eV or only one search found the ion.", "check_in_a_second_code": "Psi4 1.11 repeated ωB97M-V's single points for 56 small molecules drawn at random, from its own first guess and with no search for the electronic state. Of 99 adiabatic ionisation energies and affinities, 88 agree within 0.02 eV (about 0.2% of an ionisation energy, or 1% of an affinity), and 9 differ by over 0.1 eV. In 8 of those Psi4's total energies are the higher, as they would be if it stopped in a higher state. The median difference is 0.3 meV. ", "doubts": ["Some of these results are doubtful; see the notes after them."], "ionisation": {"vertical_ionisation_energy": {"eV": {"ωB97M-V": 10.34, "PBE0-D3(BJ)": 9.98, "r²SCAN-D4": 9.72, "B2GP-PLYP-D3(BJ)": 10.08, "CCSD(T)": 10.25}, "agreement": "They agree on its sign, and span 0.62 eV (6% of ωB97M-V's).", "of_which_eV": {"spin–orbit": -0.02}}, "adiabatic_ionisation_energy": {"eV": {"ωB97M-V": 9.62, "PBE0-D3(BJ)": 9.4, "r²SCAN-D4": 9.26, "B2GP-PLYP-D3(BJ)": 9.44, "CCSD(T)": 9.53}, "agreement": "They agree on its sign, and span 0.36 eV (4% of ωB97M-V's).", "of_which_eV": {"zero-point": -0.04, "spin–orbit": 0.0}}, "the_ion's_relaxation_from_the_neutral's_structure_in_ωB97M-V_eV": -0.69, "the_orbital_that_is_emptied_in_ωB97M-V": {"percent_on": {"C 2p": 63, "Ta 5d": 17, "O 2p": 10}, "rms_radius_Å": 1.9, "without_that_electron_it_is_a": "doublet"}}, "attachment": {"adiabatic_electron_affinity": {"eV": {"ωB97M-V": 0.24, "PBE0-D3(BJ)": 0.15, "r²SCAN-D4": 0.11, "B2GP-PLYP-D3(BJ)": 0.1, "CCSD(T)": 0.25}, "agreement": "They agree on its sign, and span 0.15 eV (62% of ωB97M-V's).", "of_which_eV": {"zero-point": 0.04, "spin–orbit": -0.01}}, "anion's_vertical_detachment_energy": {"eV": {"ωB97M-V": 0.89, "PBE0-D3(BJ)": 0.82, "r²SCAN-D4": 0.78, "B2GP-PLYP-D3(BJ)": 0.71, "CCSD(T)": 0.81}, "agreement": "They agree on its sign, and span 0.18 eV (20% of ωB97M-V's).", "of_which_eV": {"spin–orbit": 0.01}}, "the_extra_electron's_orbital_in_the_relaxed_anion_in_ωB97M-V": {"percent_on": {"Ta 5d": 73, "H 1s": 8, "Ta 6s": 7, "C 2p": 4, "beyond the free atoms' filled and partly filled shells": 5}, "rms_radius_Å": 1.8, "without_that_electron_it_is_a": "singlet"}, "notes": ["At the neutral's structure, Ta(O)Me3⁻ isn't bound in these calculations, so no vertical affinity is given.", "With its dipole of 3.1 D in ωB97M-V, the neutral may hold an electron very weakly at its own structure, farther out than these bases reach."]}, "breaking": {"a_threshold_is": "The least energy that an electron has to bring, for two parts at rest in their lowest forms. An ion can appear later than that, since no barrier or rate of breaking is calculated, and attachment happens only at the molecule's resonances, which aren't calculated either. A negative threshold means that the step gives out energy. To break a bond into neutrals or an ion pair, an electron usually has to excite the molecule first, which can take several eV more than the energy given. Only the breaks that are listed were calculated, and another, such as one within a ligand or the loss of H2 or HX, may need less.", "breaks": [{"parts": [{"species": "TaMe3", "name": "trimethyltantalum", "spins": {"TaMe3": "singlet", "TaMe3⁺": "doublet", "TaMe3⁻": "doublet"}, "in_ωB97M-V_eV": {"adiabatic ionisation energy": 6.21, "adiabatic electron affinity": 0.22}}, {"species": "O", "name": "oxygen atom", "spins": {"O": "triplet", "O⁺": "quartet", "O⁻": "doublet"}, "in_ωB97M-V_eV": {"adiabatic ionisation energy": 13.79, "adiabatic electron affinity": 1.47}}], "thresholds": [{"bond dissociation energy at 0 K": "Ta(O)Me3 → TaMe3 + O", "eV": {"ωB97M-V": 8.54, "PBE0-D3(BJ)": 8.52, "r²SCAN-D4": 8.75, "B2GP-PLYP-D3(BJ)": 8.84, "CCSD(T)": 8.72}, "agreement": "They agree on its sign, and span 0.32 eV (4% of ωB97M-V's).", "of_which_eV": {"zero-point": -0.15, "spin–orbit": -0.08}}, {"dissociative ionisation": "e⁻ + Ta(O)Me3 → TaMe3⁺ + O + 2 e⁻", "eV": {"ωB97M-V": 14.76, "PBE0-D3(BJ)": 14.58, "r²SCAN-D4": 14.8, "B2GP-PLYP-D3(BJ)": 14.96, "CCSD(T)": 15.0}, "agreement": "They agree on its sign, and span 0.42 eV (3% of ωB97M-V's).", "of_which_eV": {"zero-point": -0.11, "spin–orbit": 0.01}, "dissociation_energy_of_Ta(O)Me3⁺_into_these_in_ωB97M-V_eV": 5.14}, {"dissociative ionisation": "e⁻ + Ta(O)Me3 → TaMe3 + O⁺ + 2 e⁻", "eV": {"ωB97M-V": 22.33, "PBE0-D3(BJ)": 22.35, "r²SCAN-D4": 22.44, "B2GP-PLYP-D3(BJ)": 22.49, "CCSD(T)": 22.22}, "agreement": "They agree on its sign, and span 0.27 eV (1% of ωB97M-V's).", "of_which_eV": {"zero-point": -0.15, "spin–orbit": -0.08}, "dissociation_energy_of_Ta(O)Me3⁺_into_these_in_ωB97M-V_eV": 12.71}, {"dissociative attachment": "e⁻ + Ta(O)Me3 → TaMe3⁻ + O", "eV": {"ωB97M-V": 8.32, "PBE0-D3(BJ)": 8.29, "r²SCAN-D4": 8.55, "B2GP-PLYP-D3(BJ)": 8.64, "CCSD(T)": 8.27}, "agreement": "They agree on its sign, and span 0.37 eV (4% of ωB97M-V's).", "of_which_eV": {"zero-point": -0.2, "spin–orbit": -0.01}, "dissociation_energy_of_Ta(O)Me3⁻_into_these_in_ωB97M-V_eV": 8.56}, {"dissociative attachment": "e⁻ + Ta(O)Me3 → TaMe3 + O⁻", "eV": {"ωB97M-V": 7.07, "PBE0-D3(BJ)": 7.16, "r²SCAN-D4": 7.26, "B2GP-PLYP-D3(BJ)": 7.46, "CCSD(T)": 7.33}, "agreement": "They agree on its sign, and span 0.39 eV (6% of ωB97M-V's).", "of_which_eV": {"zero-point": -0.15, "spin–orbit": -0.08}, "dissociation_energy_of_Ta(O)Me3⁻_into_these_in_ωB97M-V_eV": 7.31}, {"ion pair": "e⁻ + Ta(O)Me3 → TaMe3⁺ + O⁻ + e⁻", "eV": {"ωB97M-V": 13.29, "PBE0-D3(BJ)": 13.22, "r²SCAN-D4": 13.31, "B2GP-PLYP-D3(BJ)": 13.58, "CCSD(T)": 13.61}, "agreement": "They agree on its sign, and span 0.39 eV (3% of ωB97M-V's).", "of_which_eV": {"zero-point": -0.11, "spin–orbit": 0.01}}]}, {"parts": [{"species": "Ta(O)Me2", "name": "dimethyloxotantalum", "spins": {"Ta(O)Me2": "doublet", "Ta(O)Me2⁺": "singlet", "Ta(O)Me2⁻": "singlet"}, "in_ωB97M-V_eV": {"adiabatic ionisation energy": 7.33, "adiabatic electron affinity": 1.07}}, {"species": "CH3", "name": "methyl radical", "spins": {"CH3": "doublet", "CH3⁺": "singlet", "CH3⁻": "singlet"}, "in_ωB97M-V_eV": {"adiabatic ionisation energy": 9.74, "adiabatic electron affinity": 0.05}}], "thresholds": [{"bond dissociation energy at 0 K": "Ta(O)Me3 → Ta(O)Me2 + CH3", "eV": {"ωB97M-V": 3.52, "PBE0-D3(BJ)": 3.43, "r²SCAN-D4": 3.33, "B2GP-PLYP-D3(BJ)": 3.49, "CCSD(T)": 3.47}, "agreement": "They agree on its sign, and span 0.19 eV (5% of ωB97M-V's).", "of_which_eV": {"zero-point": -0.14, "spin–orbit": -0.01}}, {"dissociative ionisation": "e⁻ + Ta(O)Me3 → Ta(O)Me2⁺ + CH3 + 2 e⁻", "eV": {"ωB97M-V": 10.86, "PBE0-D3(BJ)": 10.69, "r²SCAN-D4": 10.59, "B2GP-PLYP-D3(BJ)": 10.67, "CCSD(T)": 10.75}, "agreement": "They agree on its sign, and span 0.27 eV (2% of ωB97M-V's).", "of_which_eV": {"zero-point": -0.1, "spin–orbit": -0.01}, "dissociation_energy_of_Ta(O)Me3⁺_into_these_in_ωB97M-V_eV": 1.24}, {"dissociative ionisation": "e⁻ + Ta(O)Me3 → Ta(O)Me2 + CH3⁺ + 2 e⁻", "eV": {"ωB97M-V": 13.26, "PBE0-D3(BJ)": 13.42, "r²SCAN-D4": 13.48, "B2GP-PLYP-D3(BJ)": 13.26, "CCSD(T)": 13.28}, "agreement": "They agree on its sign, and span 0.22 eV (2% of ωB97M-V's).", "of_which_eV": {"zero-point": -0.09, "spin–orbit": -0.01}, "dissociation_energy_of_Ta(O)Me3⁺_into_these_in_ωB97M-V_eV": 3.64}, {"dissociative attachment": "e⁻ + Ta(O)Me3 → Ta(O)Me2⁻ + CH3", "eV": {"ωB97M-V": 2.46, "PBE0-D3(BJ)": 2.51, "r²SCAN-D4": 2.45, "B2GP-PLYP-D3(BJ)": 2.42, "CCSD(T)": 2.25}, "agreement": "They agree on its sign, and span 0.26 eV (11% of ωB97M-V's).", "of_which_eV": {"zero-point": -0.19, "spin–orbit": -0.02}, "dissociation_energy_of_Ta(O)Me3⁻_into_these_in_ωB97M-V_eV": 2.7}, {"dissociative attachment": "e⁻ + Ta(O)Me3 → Ta(O)Me2 + CH3⁻", "eV": {"ωB97M-V": 3.47, "PBE0-D3(BJ)": 3.5, "r²SCAN-D4": 3.46, "B2GP-PLYP-D3(BJ)": 3.54, "CCSD(T)": 3.42}, "agreement": "They agree on its sign, and span 0.12 eV (3% of ωB97M-V's).", "of_which_eV": {"zero-point": -0.17, "spin–orbit": -0.01}, "dissociation_energy_of_Ta(O)Me3⁻_into_these_in_ωB97M-V_eV": 3.71}, {"ion pair": "e⁻ + Ta(O)Me3 → Ta(O)Me2⁺ + CH3⁻ + e⁻", "eV": {"ωB97M-V": 10.8, "PBE0-D3(BJ)": 10.77, "r²SCAN-D4": 10.72, "B2GP-PLYP-D3(BJ)": 10.72, "CCSD(T)": 10.69}, "agreement": "They agree on its sign, and span 0.11 eV (1% of ωB97M-V's).", "of_which_eV": {"zero-point": -0.13, "spin–orbit": -0.01}}]}], "notes": ["In ωB97M-V the lowest dissociative ionisation here is e⁻ + Ta(O)Me3 → Ta(O)Me2⁺ + CH3 + 2 e⁻, at 10.86 eV. It's the lowest in the other methods too.", "In ωB97M-V the lowest dissociative attachment here is e⁻ + Ta(O)Me3 → Ta(O)Me2⁻ + CH3, at 2.46 eV. It's the lowest in the other methods too."]}, "structures": [{"species": "Ta(O)Me3", "spin": "singlet", "in_ωB97X-D3(BJ)": {"parts": [{"part": "Ta", "count": 1, "Hirshfeld_charge_e": 0.78}, {"part": "O", "count": 1, "distances_Å": {"Ta–O": 1.711}, "Hirshfeld_charge_e": -0.4}, {"part": "Me", "count": 3, "distances_Å": {"Ta–C": 2.156}, "Hirshfeld_charge_e": -0.12}], "angles_degrees": {"C–Ta–C": [111], "C–Ta–O": [108]}, "zero_point_energy_eV": 2.9, "atoms_Å": "Ta 0.000 0.000 0.000; O 0.919 1.106 -0.927; C -1.485 1.129 1.081; H -1.011 1.865 1.754; H -2.120 0.463 1.693; H -2.138 1.693 0.393; C -0.919 -1.391 -1.367; H -1.521 -2.142 -0.823; H -0.159 -1.925 -1.964; H -1.582 -0.869 -2.079; C 1.352 -1.004 1.346; H 0.811 -1.723 1.987; H 2.128 -1.557 0.787; H 1.875 -0.284 1.999"}}, {"species": "Ta(O)Me3⁺", "spin": "doublet", "⟨S²⟩_in_ωB97M-V": 0.75, "starts_relaxed": {"by the learned potential": 20, "by DFT": 2}, "in_ωB97X-D3(BJ)": {"parts": [{"part": "Ta", "count": 1, "Hirshfeld_charge_e": 0.9, "Hirshfeld_spin": 0.18}, {"part": "O", "count": 1, "distances_Å": {"Ta–O": 1.684}, "Hirshfeld_charge_e": -0.3, "Hirshfeld_spin": 0.03}, {"part": "Me", "count": 2, "distances_Å": {"Ta–C": 2.102}, "Hirshfeld_charge_e": 0.02, "Hirshfeld_spin": 0.02}, {"part": "Me", "count": 1, "distances_Å": {"Ta–C": 2.443}, "Hirshfeld_charge_e": 0.36, "Hirshfeld_spin": 0.75}], "angles_degrees": {"C–Ta–C": [105, 118], "C–Ta–O": [103, 108]}, "zero_point_energy_eV": 2.856, "atoms_Å": "Ta 0.000 0.000 0.000; O 0.812 1.023 -1.063; C -1.425 1.270 0.881; H -0.926 2.118 1.384; H -2.052 0.717 1.604; H -2.075 1.696 0.097; C -1.112 -1.234 -1.289; H -1.714 -1.962 -0.715; H -0.441 -1.766 -1.987; H -1.789 -0.613 -1.901; C 1.653 -1.066 1.448; H 1.525 -2.126 1.186; H 2.417 -0.476 0.913; H 1.337 -0.737 2.449"}}, {"species": "Ta(O)Me3⁻", "spin": "doublet", "⟨S²⟩_in_ωB97M-V": 0.75, "starts_relaxed": {"by the learned potential": 20, "by DFT": 3}, "in_ωB97X-D3(BJ)": {"parts": [{"part": "Ta", "count": 1, "Hirshfeld_charge_e": 0.48, "Hirshfeld_spin": 0.81}, {"part": "O", "count": 1, "distances_Å": {"Ta–O": 1.753}, "Hirshfeld_charge_e": -0.52, "Hirshfeld_spin": 0.0}, {"part": "Me", "count": 1, "distances_Å": {"Ta–C": 2.235}, "Hirshfeld_charge_e": -0.33, "Hirshfeld_spin": 0.08}, {"part": "Me", "count": 1, "distances_Å": {"Ta–C": 2.25}, "Hirshfeld_charge_e": -0.32, "Hirshfeld_spin": 0.07}, {"part": "Me", "count": 1, "distances_Å": {"Ta–C": 2.236}, "Hirshfeld_charge_e": -0.31, "Hirshfeld_spin": 0.04}], "angles_degrees": {"C–Ta–C": [86, 112, 121], "C–Ta–O": [107, 113, 115]}, "zero_point_energy_eV": 2.856, "atoms_Å": "Ta 0.000 0.000 0.000; O 0.850 1.271 -0.858; C -1.903 0.898 0.753; H -1.807 1.824 1.351; H -2.354 0.133 1.422; H -2.650 1.092 -0.045; C -1.312 -1.312 -1.273; H -2.160 -1.734 -0.693; H -0.803 -2.156 -1.780; H -1.759 -0.685 -2.069; C 1.327 -1.198 1.344; H 0.824 -1.880 2.055; H 1.957 -1.827 0.677; H 2.017 -0.555 1.922"}}], "notes_on_the_results": {"doubts": ["The triplet of TaMe3 lies too close to its singlet to be sure of its spin.", "In ωB97M-V, TaMe3 is a mixture of spins (⟨S²⟩ is 0.27, against 0.00 for a pure singlet), and no energy is corrected for that.", "The methods disagree on the spin of TaMe3⁻: the quartet is lower in PBE0-D3(BJ) and r²SCAN-D4, by up to 0.04 eV. The relaxed TaMe3⁻ is taken as the doublet in every method.", "In the reference determinant of B2GP-PLYP-D3(BJ), TaMe3⁻ is a mixture of spins (⟨S²⟩ is 1.17, against 0.75 for a pure doublet), which makes B2GP-PLYP-D3(BJ) less sure."]}, "run_times": ["ωB97X-D3(BJ) relaxations of a neutral species, with its vibrations, and its single points in four functionals and with spin–orbit coupling, and its ions at that structure, its Hartree–Fock orbitals and its dipole in small fields, in PySCF, 2 runs (13 to 14 atoms): 396 to 849 s each on 8 vCPUs (AMD EPYC).", "CCSD(T) in a quadruple-zeta basis, in PySCF, 17 runs (10 to 14 atoms): 97 to 2,898 s each on 16 vCPUs (AMD EPYC, Intel Xeon).", "search over the ions' shapes, conformers and spins, with the learned potential OrbMol-v2, 4 runs (4 to 14 atoms): 24 to 46 s each on 4 vCPUs (AMD EPYC, Intel Xeon).", "ωB97X-D3(BJ) relaxations of a cation, with its vibrations, and its single points in four functionals and with spin–orbit coupling, in PySCF, 2 runs (13 to 14 atoms): 259 to 497 s each on 8 vCPUs (AMD EPYC, Intel Xeon).", "ωB97X-D3(BJ) relaxations of an anion, with its vibrations, and its single points in four functionals and with spin–orbit coupling, in PySCF, 2 runs (13 to 14 atoms): 611 to 929 s each on 8 vCPUs (AMD EPYC).", "ωB97X-D3(BJ) relaxations of a neutral species, with its vibrations, and its single points in four functionals and with spin–orbit coupling, and its ions at that structure, its Hartree–Fock orbitals and its dipole in small fields, in PySCF, 3 runs (1 to 10 atoms): 35 to 1,005 s each on 4 vCPUs (AMD EPYC).", "CCSD(T) in a quadruple-zeta basis, in PySCF, 6 runs (1 to 4 atoms): 5 to 14 s each on 4 vCPUs (AMD EPYC).", "ωB97X-D3(BJ) relaxations of a cation, with its vibrations, and its single points in four functionals and with spin–orbit coupling, in PySCF, 3 runs (1 to 10 atoms): 7 to 640 s each on 4 vCPUs (AMD EPYC).", "ωB97X-D3(BJ) relaxations of an anion, with its vibrations, and its single points in four functionals and with spin–orbit coupling, in PySCF, 3 runs (1 to 10 atoms): 10 to 1,111 s each on 4 vCPUs (AMD EPYC)."]}